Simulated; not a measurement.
{"formula": "C16H14N4O4", "space_group": "P2_1/c", "property": "relaxed structure and formation energy", "method": {"name": "r²SCAN+rVV10", "program": "dft", "known_error": "On molecular and organic crystals with hydrogen in our tests, none with a Hubbard U, it put 14 formation energies 0.1 eV per atom below their measured enthalpies, and made volumes 5% too small, on average. Its competing phases and elements may have used any of our builds. Put on one zero, their energies agreed within 0.13 meV per atom in nine of ten, but about one magnetic run in fifty ended in another state."}, "notes": ["The hull is built from a list of measured and predicted phases of these elements, in the same method. Most of those were relaxed by a learned potential and then loosely by DFT, which in a few left the potential's cell as it was.", "The formation energy leaves out zero-point energy, which matters with so much hydrogen.", "The cohesive energy is relative to free atoms, and not to free molecules.", "An organic compound can lie far above the hull and still keep, since its bonds change only over high barriers.", "The groups are judged by their atoms' distances, and leave out bonds to metals.", "A label such as C1 counts that element's sites, in the structure's order.", "The formation energy is relative to graphite, H₂ molecules, O₂ molecules and N₂ molecules.", "Our list of phases has no other structure of this formula, so none was compared.", "In a crystal of molecules, the gap in r²SCAN+rVV10 was typically 35 to 45% narrower than by G₀W₀ in our tests."], "values": {"formation_energy_eV_per_atom": -0.201, "energy_above_hull_meV_per_atom": 240, "cohesive_energy_eV_per_atom": 5.11, "band_gap_eV": 3.4, "gap_is_direct": false, "least_direct_gap_eV": 3.44, "density_g_per_cm3": 1.49, "volume_Å3_per_atom": 9.56, "magnetic_order": "none", "covalent_groups_of_non_metals_per_formula_unit": {"C3H3NO2": 2, "C10H8N2": 1}, "dimensions_of_bonding": 0, "is_polar": false, "nearest_neighbours_Å": {"C–H": 1.08, "H–O": 1.09, "C–N": 1.15, "C–O": 1.22, "C–C": 1.38}, "neighbours": {"C1": "1 N at 1.15 Å and 1 C at 1.44 Å (N–C–C 178°)", "C2": "3 C (2 at 1.40 and 1 at 1.48 Å)", "C3 and C4": "1 H at 1.08 Å and 2 C at 1.38 to 1.40 Å (C–C–C 120°)", "C5": "2 H at 1.09 and 1.10 Å (107° apart) and 2 C at 1.44 and 1.53 Å (C–C–C 113°)", "C6 and C7": "1 H at 1.09 Å, 1 N at 1.34 Å and 1 C at 1.38 Å (N–C–C 122 to 123°)", "C8": "2 O at 1.22 and 1.30 Å (126° apart) and 1 C at 1.53 Å", "H1, H2, H3, H4, H5 and H6": "1 C at 1.08 to 1.10 Å", "H7": "1 O at 1.09 Å and 1 N at 1.44 Å", "O1": "1 H at 1.09 Å and 1 C at 1.30 Å", "O2": "1 C at 1.22 Å", "N1": "1 C at 1.15 Å", "N2": "2 C at 1.34 Å (C–N–C 119°) and 1 H at 1.44 Å"}, "lowest_mixture_of_other_formulas": [{"formula": "NH4CH2O2N", "space_group": "Ibam", "share_of_atoms": 0.434, "formation_energy_eV_per_atom": -0.731, "structure_is_from": "the Materials Project"}, {"formula": "C", "share_of_atoms": 0.382}, {"formula": "NH3·H2O", "space_group": "Pbca", "share_of_atoms": 0.184, "formation_energy_eV_per_atom": -0.675}], "energy_above_that_mixture_meV_per_atom": 240}, "structure": {"cell": {"a": 5.046, "b": 20.673, "c": 7.952, "beta": 118.86}, "sites": [["C", "4e", 0.0473, 0.2399, 0.4291], ["C", "4e", 0.068, 0.5201, 0.4538], ["C", "4e", 0.1252, 0.0044, 0.8102], ["C", "4e", 0.1472, 0.5845, 0.5081], ["C", "4e", 0.2108, 0.1872, 0.556], ["C", "4e", 0.2596, 0.5347, 0.2314], ["C", "4e", 0.2775, 0.6206, 0.4212], ["C", "4e", 0.3761, 0.1445, 0.4793], ["H", "4e", 0.0673, 0.0534, 0.7578], ["H", "4e", 0.0569, 0.158, 0.5845], ["H", "4e", 0.1113, 0.6075, 0.617], ["H", "4e", 0.3126, 0.5168, 0.1228], ["H", "4e", 0.3816, 0.2073, 0.6933], ["H", "4e", 0.3371, 0.6709, 0.459], ["H", "4e", 0.4688, 0.6381, 0.2036], ["O", "4e", 0.427, 0.1727, 0.3511], ["O", "4e", 0.4525, 0.0898, 0.5407], ["N", "4e", 0.0822, 0.7191, 0.6777], ["N", "4e", 0.3341, 0.5962, 0.2859]], "relaxed_in": "r²SCAN+rVV10", "before_relaxation": {"source": "a measured one from the Crystallography Open Database", "space_group": "P2_1/c", "cell": {"a": 4.887, "b": 21.383, "c": 8.503, "beta": 113.73}, "sites": [["C", "4e", 0.0684, 0.2401, 0.458], ["C", "4e", 0.0714, 0.5196, 0.454], ["C", "4e", 0.1009, 0.0011, 0.807], ["C", "4e", 0.1835, 0.5786, 0.5118], ["C", "4e", 0.2254, 0.1884, 0.5682], ["C", "4e", 0.2387, 0.5363, 0.2278], ["C", "4e", 0.3141, 0.6134, 0.4243], ["C", "4e", 0.3845, 0.1454, 0.4903], ["H", "4e", 0.0278, 0.0402, 0.7616], ["H", "4e", 0.083, 0.164, 0.5955], ["H", "4e", 0.1704, 0.5948, 0.61], ["H", "4e", 0.2578, 0.5213, 0.13], ["H", "4e", 0.3712, 0.2052, 0.675], ["H", "4e", 0.3842, 0.6532, 0.4646], ["H", "4e", 0.481, 0.6286, 0.202], ["O", "4e", 0.3933, 0.1655, 0.3502], ["O", "4e", 0.4922, 0.0966, 0.5596], ["N", "4e", 0.0549, 0.7198, 0.6307], ["N", "4e", 0.3445, 0.5927, 0.2855]]}}, "measured": ["Measured at 291 K: a = 4.887 Å, b = 21.383 Å, c = 8.503 Å and β = 113.73° (Song et al., Acta Crystallographica E, 2008; COD 2220032). The relaxed volume is 10.7% smaller. In the measured cell, the relaxed fractional coordinates put the farthest atom 0.44 Å from its measured place."], "notes_on_the_results": {"notes": ["DFT reaches this structure both by itself and after a learned potential has taken the relaxation's first steps. No distortion of lower symmetry was looked for, except any that an order of spins or orbitals brings, so the crystal may be unstable against one.", "Its volume ends 11% smaller and its cell's c ends 6% shorter than in the measured structure from which it began. The calculation leaves out thermal and zero-point expansion.", "The strongest bonds, judged by their lengths, form separate C₁₆H₁₄O₄N₄ groups, and the shortest contact between those is H–N at 2.38 Å. Between atoms other than H it is C–O at 3.16 Å.", "No moments survive from a start with parallel spins.", "The band gap is indirect, from Γ to the zone-boundary point k = (0, 0, 0.5). The least direct gap lies at a point near k = (0.45, 0, −0.53). Here k is in the reciprocal axes of the conventional cell."]}, "run_times": {"relaxation_and_ground_state": ["The learned potential PET-MAD, first guess at the structure, which DFT may not use (76 atoms): 21 s on 4 vCPUs (Intel Xeon).", "r²SCAN+rVV10 single point, 2 runs (76 atoms, 12 k-points, spin-polarised): 20 to 21 s each on 16 vCPUs (Intel Xeon).", "r²SCAN+rVV10 relaxation, 5 runs (76 atoms): from 9 s (16 k-points, 2 steps) to 38 s (10 k-points, 12 steps) on 16 vCPUs, summing to 2.2 min.", "r²SCAN+rVV10 single point with band energies, 3 runs (76 atoms, 16 k-points): from 31 s (bands at 33 k-points) to 41 s (bands at 43 k-points) on 16 vCPUs (Intel Xeon), summing to 1.7 min.", "Together these used 75 vCPU-minutes."]}}